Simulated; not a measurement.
{"series": "Responses to fields and strains: HfO2 with 4 Sc on cation sites and 2 anion vacancies, in a cell of 32 formula units, as a (001) film", "what_changes": "the strain", "about": "These values are gathered from the members' own records, and the series may have further members that aren't given here. A pair of members is compared in the methods that have both. The methods disagree on it if two put it in opposite orders, each by more than any stated margin, and it's otherwise too close to tell if one is within that margin. Signs are counted likewise. A percentage is null where the mean size is within the margin. Agreement between methods doesn't show that they're right.", "quantities": [{"quantity": "the polar phase's static permittivity normal to the film", "methods_and_checks": ["DFT, for one domain at 0 K, from structures that the learned potential PET-MAD proposed. Each functional has its own relaxations. Against measurements, the static permittivity of stress-free cells in r²SCAN+rVV10 had errors of −31 to +145% (8 values) in HfO2 and its alloys and −11 to +27% (6 values) in ZrO2 and its alloys."], "members": [{"member": "-2%", "r²SCAN+rVV10": 22.6, "r²SCAN": 23.5, "PBEsol": 24.0, "LDA": 22.6}, {"member": "0%", "r²SCAN+rVV10": 23.8, "r²SCAN": 24.5, "PBEsol": 24.8, "LDA": 23.9}, {"member": "2%", "r²SCAN+rVV10": 26.3, "r²SCAN": 29.5, "PBEsol": 27.6, "LDA": 24.6}], "agreement": {"margin": 0.2, "all methods": {"on_each_member's_sign": {"agree": 3, "disagree": 0}, "on_each_pair's_order": {"agree": 3, "disagree": 0}}, "r²SCAN against r²SCAN+rVV10": {"on_each_member's_sign": {"agree": 3, "disagree": 0}, "on_each_pair's_order": {"agree": 3, "disagree": 0}, "mean_difference": 1.6, "mean_absolute_difference_as_percent_of_the_mean_size": 6.6, "mean_absolute_difference_in_changes_between_members_as_percent_of_their_mean_size": 67.6}, "PBEsol against r²SCAN+rVV10": {"on_each_member's_sign": {"agree": 3, "disagree": 0}, "on_each_pair's_order": {"agree": 3, "disagree": 0}, "mean_difference": 1.23, "mean_absolute_difference_as_percent_of_the_mean_size": 5.1, "mean_absolute_difference_in_changes_between_members_as_percent_of_their_mean_size": 10.8}, "LDA against r²SCAN+rVV10": {"on_each_member's_sign": {"agree": 3, "disagree": 0}, "on_each_pair's_order": {"agree": 3, "disagree": 0}, "mean_difference": -0.533, "mean_absolute_difference_as_percent_of_the_mean_size": 2.5, "mean_absolute_difference_in_changes_between_members_as_percent_of_their_mean_size": 48.6}}}, {"quantity": "the polar phase's e33, in C/m²", "methods_and_checks": ["DFT, for one domain at 0 K, from structures that the learned potential PET-MAD proposed. Each functional has its own relaxations. Signs are for an axis along the polarisation, as counted from the fluorite structure. This quantity wasn't checked against measurements in HfO2 or ZrO2."], "members": [{"member": "-2%", "r²SCAN": -0.45, "PBEsol": -0.5, "LDA": -0.62}, {"member": "0%", "r²SCAN": -0.85, "PBEsol": -0.87, "LDA": -0.95}, {"member": "2%", "r²SCAN": -1.53, "PBEsol": -1.37, "LDA": -1.44}]}, {"quantity": "the polar phase's d33 with its plane clamped, in pm/V", "methods_and_checks": ["DFT, for one domain at 0 K, from structures that the learned potential PET-MAD proposed. Each functional has its own relaxations. Signs are for an axis along the polarisation, as counted from the fluorite structure. This quantity wasn't checked against measurements in HfO2 or ZrO2."], "members": [{"member": "-2%", "r²SCAN": -1.05, "PBEsol": -1.23, "LDA": -1.45}, {"member": "0%", "r²SCAN": -2.13, "PBEsol": -2.28, "LDA": -2.38}, {"member": "2%", "r²SCAN": -4.28, "PBEsol": -4.01, "LDA": -4.02}]}, {"quantity": "the monoclinic phase's static permittivity normal to the film, with its long axis (when stress-free) along the film's normal and its twofold axis in the film's plane", "methods_and_checks": ["DFT, for one domain at 0 K, from structures that the learned potential PET-MAD proposed. Each functional has its own relaxations. Against measurements, the static permittivity of stress-free cells in r²SCAN+rVV10 had errors of −31 to +145% (8 values) in HfO2 and its alloys and −11 to +27% (6 values) in ZrO2 and its alloys."], "members": [{"member": "-2%", "r²SCAN+rVV10": 14.6, "r²SCAN": 14.9, "PBEsol": 15.3, "LDA": 14.5}, {"member": "0%", "r²SCAN+rVV10": 14.8, "r²SCAN": 15.2, "PBEsol": 15.6, "LDA": 14.7}], "agreement": {"margin": 0.2, "all methods": {"on_each_member's_sign": {"agree": 2, "disagree": 0}, "on_each_pair's_order": {"agree": 0, "disagree": 0, "too_close_to_tell": 1}}, "r²SCAN against r²SCAN+rVV10": {"on_each_member's_sign": {"agree": 2, "disagree": 0}, "on_each_pair's_order": {"agree": 0, "disagree": 0, "too_close_to_tell": 1}, "mean_difference": 0.35, "mean_absolute_difference_as_percent_of_the_mean_size": 2.4, "mean_absolute_difference_in_changes_between_members_as_percent_of_their_mean_size": 50.0}, "PBEsol against r²SCAN+rVV10": {"on_each_member's_sign": {"agree": 2, "disagree": 0}, "on_each_pair's_order": {"agree": 0, "disagree": 0, "too_close_to_tell": 1}, "mean_difference": 0.75, "mean_absolute_difference_as_percent_of_the_mean_size": 5.1, "mean_absolute_difference_in_changes_between_members_as_percent_of_their_mean_size": 50.0}, "LDA against r²SCAN+rVV10": {"on_each_member's_sign": {"agree": 2, "disagree": 0}, "on_each_pair's_order": {"agree": 0, "disagree": 0, "too_close_to_tell": 1}, "mean_difference": -0.1, "mean_absolute_difference_as_percent_of_the_mean_size": 0.7, "mean_absolute_difference_in_changes_between_members_as_percent_of_their_mean_size": 0.0}}}, {"quantity": "the tetragonal phase's static permittivity normal to the film, with its fourfold axis in the film's plane", "methods_and_checks": ["DFT, for one domain at 0 K, from structures that the learned potential PET-MAD proposed. Each functional has its own relaxations. Against measurements, the static permittivity of stress-free cells in r²SCAN+rVV10 had errors of −31 to +145% (8 values) in HfO2 and its alloys and −11 to +27% (6 values) in ZrO2 and its alloys."], "members": [{"member": "0%", "note": "In every method the tetragonal cell has distorted with the cell's own period, and only 38 to 48% of the Hf and Zr that could have eight bonds keep them. That can halve its permittivity.", "r²SCAN+rVV10": 31.7, "r²SCAN": 33.3, "PBEsol": 33.9, "LDA": 32.8}, {"member": "2%", "note": "In every method the tetragonal cell has distorted with the cell's own period, and only 19% of the Hf and Zr that could have eight bonds keep them. That can halve its permittivity.", "r²SCAN+rVV10": 30.5, "LDA": 27.4}], "agreement": {"margin": 0.3, "all methods": {"on_each_member's_sign": {"agree": 2, "disagree": 0}, "on_each_pair's_order": {"agree": 1, "disagree": 0}}, "LDA against r²SCAN+rVV10": {"on_each_member's_sign": {"agree": 2, "disagree": 0}, "on_each_pair's_order": {"agree": 1, "disagree": 0}, "mean_difference": -1.0, "mean_absolute_difference_as_percent_of_the_mean_size": 6.8, "mean_absolute_difference_in_changes_between_members_as_percent_of_their_mean_size": 350.0}}}]}